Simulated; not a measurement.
{"formula": "CaPb3Br8", "space_group": "R-3m", "property": "refractive index and optical absorption", "method": {"name": "r²SCAN with spin–orbit coupling, by independent particles, with the shift that would give HSE06's gap without the coupling, and without excitons, local fields or phonons", "program": "dft", "known_error": "In our tests it missed 15 measured gaps of compounds of Tl, Pb or Bi by 0.4 eV on average, mostly too low, and eight refractive indices were 4% too high."}, "notes": ["Each transition is smeared by 0.1 eV, which limits how well an onset is placed.", "Local fields would lower the index and the absorption most for light polarised perpendicular to its layers. In our tests on four layered semiconductors, that index less the one within the layers was 0.2 to 0.6 too high, so a large birefringence may be half the real one, and a small one many times too small or of the wrong sign.", "In our tests on five halides of Tl or Pb, HSE06's gap with the coupling was 0.4 to 1.0 eV narrower than the measured one.", "The remaining notes are on the crystal's structure and ground state.", "Without spin–orbit coupling, the gap in r²SCAN+rVV10 of a halide of Tl or Pb is typically about 10% too narrow.", "With spin–orbit coupling a gap in r²SCAN+rVV10 is usually too narrow, so it needn't be nearer the real one than the gap without."], "structure": {"cell": {"a": 4.352, "c": 75.454}, "sites": [["Ca", "3a", 0, 0, 0], ["Pb", "3b", 0, 0, 0.5], ["Pb", "6c", 0, 0, 0.4156], ["Br", "6c", 0, 0, 0.0597], ["Br", "6c", 0, 0, 0.1441], ["Br", "6c", 0, 0, 0.2285], ["Br", "6c", 0, 0, 0.3136]], "relaxed_in": "r²SCAN+rVV10", "starting_structure": "a calculated one, made by putting other elements into a structure from the Materials Project or the Crystallography Open Database and relaxing it with the learned potential PET-OMat"}, "values": {"refractive_index_at_long_wavelengths": 2.15, "electronic_permittivity": 4.64, "refractive_index_at_589_nm": 2.28, "refractive_index_at_589_nm_by_polarisation": {"across c": 2.31, "along c": 2.22}, "birefringence_at_long_wavelengths": 0.071, "birefringence_at_589_nm": 0.091, "abbe_number": 11, "onset_of_direct_absorption_at_1_per_μm_eV": 2.96, "onset_above_band_gap_eV": 0.08, "onset_of_direct_absorption_at_10_per_μm_eV": 3.53, "direct_absorption_at_589_nm_per_μm": 0, "efficiency_of_an_ideal_solar_cell_0.5_μm_thick_by_direct_absorption_percent": 4.9}, "ground_state": {"method": "r²SCAN+rVV10", "program": "dft", "energy_above_hull_meV_per_atom": 34, "magnetic_order": "none"}, "notes_on_the_results": {"notes": ["Every transition is moved up by 0.44 eV, which without the coupling would make the least direct gap 3.46 eV, as in HSE06. The coupling narrows r²SCAN's least direct gap by 0.57 eV, to 2.45 eV, which the shift makes 2.88 eV. It narrows r²SCAN's band gap by 0.56 eV, and the same change turns the 3.43 eV in HSE06 into 2.87 eV.", "The polarisations' onsets lie close together: their spread, from where one reaches 1 per μm to where all do, is 0.05 eV.", "Up to 10 eV, the mean ε₂, smoothed by 0.1 eV, has peaks of 5.4 at 4.3 eV, 6.7 at 5.1 eV and 7.0 at 6.4 eV.", "Sunlight (AM1.5G) offers 2.6 mA/cm² above the band gap of 2.87 eV, of which a film 500 nm thick on a mirror, with no reflection at its front, absorbs 2.1. With only the radiative loss of a perfect absorber with that gap, a film's efficiency would be 4.9%.", "Without the coupling, by the same functional and shift, absorption would reach 1 per μm at 3.78 eV, which is 0.35 eV above its band gap of 3.43 eV; the spread between polarisations would be 0.53 eV; the index at 589 nm would be 2.19; the Abbe number would be 16.5; a film's efficiency would be 0.7%."]}, "run_times": {"this_property": ["r²SCAN single point, 2 runs (12 atoms): 8 s (49 k-points) and 19 s (121 k-points) on 4 vCPUs (Intel Xeon).", "r²SCAN single point with band energies, 3 runs (12 atoms, 49 k-points): from 9 s (bands at 8 k-points) to 17 s (bands at 30 k-points) on 4 vCPUs (Intel Xeon), summing to 39 s.", "HSE06 single point with band energies (12 atoms, 49 k-points, bands at 6 k-points): 51 s on 16 vCPUs (Intel Xeon).", "r²SCAN+SOC single point with band energies (12 atoms, 49 k-points, with a search for the band edges over many further k-points): 12 s on 16 vCPUs (Intel Xeon).", "r²SCAN+SOC single point with independent-particle optics (12 atoms, 49 k-points, 3,136-point k-mesh for the optics, 260 bands): 17 min on 16 vCPUs (Intel Xeon).", "r²SCAN single point with independent-particle optics (12 atoms, 49 k-points, 3,136-point k-mesh for the optics, 130 bands): 1.9 min on 16 vCPUs (Intel Xeon).", "r²SCAN single point with independent-particle optics (12 atoms, 49 k-points, 130 bands, k·p interpolation between the k-points): 60 s on 4 vCPUs (Intel Xeon).", "Together these used 5.5 vCPU-hours."]}}